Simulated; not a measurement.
{"formula": "TbCoC", "space_group": "P4_2/mmc", "property": "magnetic ground state among collinear orders", "method": {"name": "r²SCAN", "program": "our DFT code", "known_error": "On metals of V to Ni other than oxides and halides in our tests, it told rightly whether a magnet has a net moment or is an antiferromagnet in 82 of 96, made strong magnets' net moments 14% too large on average, and gave moments to 13 of 22 that have no magnetic order. Its competing phases and elements may have used one too. Put on one zero, their energies agreed within 0.13 meV per atom in nine of ten, but about one magnetic run in fifty ended in another state."}, "notes": ["The moments are spins alone, and a site's is that within a sphere whose radius is about 0.4 of its atom's shortest bond.", "Tb is calculated as trivalent, with its 4f electrons held in the core, so their moment and levels are left out. Its PAW file is pslibrary's, regenerated with an added f projector that was set by agreement with VASP.", "r²SCAN can give a metal moments that are too large, or that the real one lacks, and can choose the wrong order."], "caution": "Some of these results are doubtful; see the notes after them.", "values": {"magnetic_order_without_4f_moments": "antiferromagnetic", "kind_of_order_is_decided_in_this_method": true, "net_moment_without_4f_moments_μB_per_formula_unit": 0.0, "site_moments_without_4f_moments_μB": {"Co": [1.34, -1.34]}, "list_of_orders": [{"order": "the ground state's order (spins opposed in half of the Co–Co pairs at 3.47 Å, all of the bridged Co–Co pairs at 3.64 Å, none of the other Co–Co pairs at 3.64 Å and all of the Co–Co pairs at 6.95 Å)", "energy_meV_per_magnetic_atom": -65}, {"order": "spins opposed in half of the Co–Co pairs at 3.47 Å, all of the bridged Co–Co pairs at 3.64 Å, none of the other Co–Co pairs at 3.64 Å and none of the Co–Co pairs at 6.95 Å", "energy_meV_per_magnetic_atom": -62}, {"order": "spins opposed in all of the Co–Co pairs at 3.47 Å, all of the bridged Co–Co pairs at 3.64 Å, all of the other Co–Co pairs at 3.64 Å and none of the Co–Co pairs at 6.95 Å", "energy_meV_per_magnetic_atom": -51}, {"order": "parallel spins", "energy_meV_per_magnetic_atom": 0}]}, "structure": {"cell": {"a": 3.634, "c": 6.982}, "sites": [["Tb", "2e", 0, 0, 0.25], ["Co", "2b", 0.5, 0.5, 0], ["C", "2c", 0, 0.5, 0]], "relaxed_in": "r²SCAN", "starting_structure": "a calculated one from the Materials Project"}, "ground_state": {"method": "r²SCAN", "program": "our DFT code", "energy_above_hull_meV_per_atom": 0}, "notes_on_the_results": {"notes": ["By their coarse meshes of k-points, the list's energies can be several meV off.", "Spins are opposed in half of the Co–Co pairs at 3.49 Å and in half at 3.63 Å.", "This is the lowest state found from 12 collinear starts. The list's distances and energies, per Co, are from rougher runs with fewer k-points, on the structure relaxed from parallel spins. With the two compared states relaxed and with the full k-points, this state lies 67 meV per Co below parallel spins. The list leaves out further states, from −38 up."]}}